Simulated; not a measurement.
{"formula": "AgHgI", "space_group": "Pm", "property": "Bader charges", "method": {"name": "r²SCAN+rVV10, with Bader's analysis of the density", "program": "our DFT code", "known_error": "In our tests on over 100 crystals, our DFT code's and VASP's mean charges of an element differed by 0.01 e in the median, and by about 0.3 e at most, in perchlorates, where our DFT code's match a calculation with all the electrons."}, "notes": ["A Bader charge is not an oxidation state: in a salt it's usually smaller, and in an alloy it also counts how the atoms share the space.", "Our own script averages the atoms' charges, and gives any maximum of the density on a bond between two like atoms of a non-metal or metalloid to those atoms.", "The values leave out spin–orbit coupling.", "The remaining notes are on the crystal's structure and ground state.", "r²SCAN+rVV10 puts Cu's and Ag's filled d levels too high, so such a compound's gap is typically 1 to 2 eV too narrow, and can close.", "With spin–orbit coupling a gap in r²SCAN+rVV10 is usually too narrow, so it needn't be nearer the real one than the gap without."], "caution": "The crystal's structure or ground state is in some doubt; see the notes after the results.", "values": {"mean_charges_e": {"Ag": 0.33, "Hg": 0.01, "I": -0.34}, "mean_basin_volumes_Å3": {"Ag": 20.7, "Hg": 30.2, "I": 38.6}}, "structure": {"cell": {"a": 6.247, "b": 4.18, "c": 7.252, "beta": 109.03}, "sites": [["Ag", "1a", 0, 0, 0], ["Ag", "1b", -0.3265, 0.5, 0.4244], ["Hg", "1a", 0.4801, 0, 0.616], ["Hg", "1b", 0.1795, 0.5, 0.2976], ["I", "1a", 0.6271, 0, 0.1355], ["I", "1b", 0.0633, 0.5, 0.7517]], "relaxed_in": "r²SCAN+rVV10", "starting_structure": "a calculated one from the Alexandria database"}, "ground_state": {"method": "r²SCAN+rVV10", "program": "our DFT code", "energy_above_hull_meV_per_atom": 65, "magnetic_order": "none"}, "notes_on_the_results": {"notes": ["The remaining notes are on the crystal's structure and ground state.", "The crystal's relaxation moved far from the starting structure."]}, "run_times": {"this_property": ["Our DFT code, r²SCAN+rVV10 single point with Bader charges (6 atoms, 240 k-points): 34 s on 4 vCPUs (Intel Xeon)."]}}